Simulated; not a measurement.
{"formula": "Cr4Mn5Al", "space_group": "P4/mmm", "property": "Bader charges", "method": {"name": "r²SCAN, with Bader's analysis of the density", "program": "our DFT code", "known_error": "In our tests on over 100 crystals, our DFT code's and VASP's mean charges of an element differed by 0.01 e in the median, and by about 0.3 e at most, in perchlorates, where our DFT code's match a calculation with all the electrons."}, "notes": ["Sites are numbered by element in the order of the structure's list, and are given only where an element's atoms differ by 0.05 e or more.", "A Bader charge is not an oxidation state: in a salt it's usually smaller, and in an alloy it also counts how the atoms share the space.", "Our own script averages the atoms' charges, and gives any maximum of the density on a bond between two like atoms of a non-metal or metalloid to those atoms.", "Electrons between the atoms, as in an electride, count as an atom's unless the density has a maximum there.", "The remaining notes are on the crystal's structure and ground state.", "r²SCAN puts the magnetic metals Cr, Fe and Co too low in energy beside many of their compounds, so one that has been made can seem unstable, most of all where that element is among its competing phases.", "r²SCAN can give a metal moments that are too large, or that the real one lacks, and can choose the wrong order.", "r²SCAN's large moments on Cr or Mn made several metals' volumes over 5% too large in our tests."], "structure": {"cell": {"a": 3.06, "c": 15.161}, "sites": [["Cr", "2g", 0, 0, 0.1003], ["Cr", "2g", 0, 0, 0.3013], ["Mn", "1c", 0.5, 0.5, 0], ["Mn", "2h", 0.5, 0.5, 0.2015], ["Mn", "2h", 0.5, 0.5, 0.3965], ["Al", "1b", 0, 0, 0.5]], "relaxed_in": "r²SCAN", "starting_structure": "a calculated one from the Alexandria database"}, "values": {"mean_charges_e": {"Cr": 0.15, "Mn": -0.18, "Al": 0.29}, "charges_of_unlike_sites_e": {"Mn1": -0.14, "Mn2": -0.13, "Mn3": -0.24}, "mean_basin_volumes_Å3": {"Cr": 13.7, "Mn": 14.7, "Al": 13.5}}, "ground_state": {"method": "r²SCAN", "program": "our DFT code", "energy_above_hull_meV_per_atom": 34, "magnetic_order": "ferrimagnetic"}, "run_times": {"this_property": ["Our DFT code, r²SCAN single point with Bader charges (10 atoms, 676 k-points, spin-polarised): 29 s on 16 vCPUs (AMD EPYC)."]}}